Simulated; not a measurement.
{"material": "amorphous B₆₈C₃₂ at 1.972 g/cm³", "nominal_atomic_percent": {"B": 68.0, "C": 32.0}, "how_its_cells_were_made": "Learned potentials (NEPs) cooled 6 melts of about 100 atoms (starting temperature 2600 to 3000 K) at 6.2 to 25 K/ps, at the stated density. Of several coolings of each, the amorphous one of lowest energy was annealed by the learned potential PET-MAD. The amorphous ones were 6 from NEP89. VASP, in r²SCAN+rVV10 without spin, then relaxed each glass's atoms at 0 K. Springs hindered gas molecules from forming while it was hot. The density is an input. So fast a quench leaves far more dangling bonds than a real film has, and the composition may really crystallise or unmix.", "cell": "Number 6 of 6. One cell's values scatter about the glass's.", "atoms_in_the_cell": {"B": 68, "C": 32}, "structure": {"method": "A learned potential's quench, last relaxed in r²SCAN+rVV10 by our DFT code.", "cubic_cell_side_angstrom": 9.805, "positions_angstrom": {"B": [[7.89, 6.77, 5.71], [7.8, 3.78, 1.06], [6.51, 2.03, 4.24], [7.44, 1.36, 2.48], [9.1, 5.63, 4.85], [6.74, 5.74, 6.55], [9.34, 0.45, 7.26], [0.01, 5.59, 9.46], [9.77, 2.91, 6.38], [3.5, 0.69, 8.29], [5.65, 5.54, 0.78], [8.14, 5.01, 9.55], [5.62, 2.87, 7.59], [6.49, 4.94, 3.71], [4.57, 1.17, 9.67], [7.73, 5.11, 2.22], [8.96, 3.79, 2.45], [9.25, 7.33, 1.52], [1.71, 5.04, 2.15], [5.56, 8.34, 0.08], [4.86, 1.43, 5.7], [8.1, 3.51, 8.7], [3.11, 4.85, 0.89], [7.17, 4.04, 6.38], [9.11, 4.91, 8.01], [2.2, 2.69, 0.12], [2.07, 1.56, 8.56], [0.29, 1.9, 7.71], [4.53, 4.25, 6.22], [5.93, 9.62, 3.89], [5.89, 0.42, 2.04], [7.0, 3.56, 4.72], [3.4, 5.13, 7.35], [1.63, 2.97, 6.64], [3.44, 9.24, 4.86], [5.27, 7.65, 8.12], [1.06, 4.52, 0.54], [5.29, 7.87, 5.21], [8.12, 8.4, 2.73], [0.53, 0.54, 8.73], [6.25, 6.44, 4.96], [8.45, 5.28, 6.5], [2.88, 1.78, 6.77], [0.95, 7.73, 3.55], [9.6, 1.92, 0.98], [0.88, 4.4, 8.54], [6.65, 7.07, 0.89], [8.66, 3.88, 5.45], [4.0, 7.78, 2.75], [6.13, 6.15, 8.08], [2.32, 8.08, 4.66], [0.24, 8.15, 6.43], [6.87, 7.55, 8.87], [9.52, 8.1, 8.69], [3.17, 3.53, 6.86], [4.0, 7.44, 9.41], [4.12, 9.56, 6.94], [7.69, 6.3, 3.86], [2.22, 9.32, 8.45], [4.35, 6.09, 8.38], [3.97, 8.72, 0.94], [1.55, 7.65, 0.18], [6.56, 9.63, 6.37], [8.23, 4.48, 3.85], [0.13, 9.48, 1.54], [5.62, 3.02, 1.74], [5.84, 4.76, 5.39], [4.8, 7.12, 1.28]], "C": [[4.65, 2.62, 0.53], [0.04, 0.49, 0.4], [5.26, 8.55, 6.75], [4.16, 5.89, 0.27], [1.07, 7.49, 5.27], [0.7, 3.92, 2.04], [7.98, 9.39, 7.07], [3.51, 3.4, 0.55], [7.2, 9.62, 2.78], [8.49, 7.98, 6.55], [2.08, 4.36, 7.55], [9.54, 3.3, 8.15], [7.84, 6.81, 2.08], [0.71, 6.28, 4.47], [6.9, 5.98, 9.49], [8.38, 2.41, 1.8], [6.22, 0.81, 5.15], [6.2, 4.49, 1.88], [9.71, 8.45, 2.59], [0.17, 7.15, 0.11], [3.55, 0.68, 5.79], [1.66, 6.15, 3.31], [5.13, 9.8, 0.73], [6.94, 3.19, 7.8], [4.69, 8.7, 3.94], [4.52, 2.7, 6.59], [8.1, 8.22, 8.1], [2.75, 8.4, 9.72], [2.61, 7.26, 3.39], [0.97, 2.91, 1.0], [0.78, 8.95, 7.78], [5.93, 1.84, 2.7]]}}, "density": {"method": "It's an input.", "g_per_cm3": 1.97}, "pressure": {"method": "The static pressure at that density, in r²SCAN+rVV10 by our DFT code.", "known_error": "It was within 1.5 GPa of VASP's in 19 films. It depends on the quench, and isn't a prediction of a deposited film's stress.", "gpa": -5.6}, "thermal_conductivity": {"method": "Calculated by the harmonic theory of Allen and Feldman, in r²SCAN+rVV10 without spin, by our plane-wave PAW DFT code. That relaxed the cell's atoms again at its volume, to 0.003 eV/Å, and found its force constants by perturbation theory, at 500 eV and the k-point (¼, ¼, ¼). They were interpolated to 4×4×4 wavevectors. The long-ranged forces of the Born charges are left out in this cell, where the filled and empty levels at that k-point, which may be a defect's, lie within 0.5 eV, and the levels there are smeared by 0.05 eV. A mode's diffusivity sums its couplings to the others by the heat flux, and we gave that sum's delta function a Gaussian's standard deviation of 2.2 meV, which is four spacings of the lower half of the modes. The modes have Bose–Einstein statistics, and the structure is frozen at every temperature. Anharmonicity, the long free paths of sound waves, any electrons' heat and a film's interfaces are left out.", "known_error": "It failed its check, and can read far too low. For 17 films of silicon nitride, silicon and carbon at room temperature, it gave a median 0.7 of the measured value, and 0.4 to 1.0 for eight in ten. It told them apart no better than one constant does. Hydrogenated silicon came out at a third of the measured value, and a bulk diamond-like carbon at under a tenth. Three carbon films read 0.8 to 1.5 at room temperature, and 0.4 to 0.9 at 100 K.", "cautions": ["Some of these results are doubtful; see the notes after them."], "at_300_k_w_per_m_k": 1.38, "along_x_y_and_z_at_300_k_w_per_m_k": [1.6, 1.42, 1.12], "by_temperature_w_per_m_k": {"100 K": 0.407, "150 K": 0.711, "200 K": 0.985, "250 K": 1.21, "300 K": 1.38, "400 K": 1.62, "500 K": 1.77, "600 K": 1.86}, "notes_on_the_results": {"cautions": ["In this cell, halving or doubling the Gaussian changes the value at 100 K by 23%."]}}, "run_times": ["r²SCAN+rVV10 relaxation, perturbation theory and Allen–Feldman sums in our DFT code (100 atoms): 474 s on 16 vCPUs (AMD EPYC)."]}